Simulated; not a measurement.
{"formula": "Ba2PtO3", "space_group": "Immm", "property": "infrared spectrum", "method": {"name": "r²SCAN, from the harmonic vibrations at Γ and the Born charges", "program": "dft", "known_error": "In our tests of r²SCAN on 200 measured infrared and Raman lines of 41 crystals, half of the frequencies were within 1.6% and nine in ten within 7%, soft ones worst, but no intensity was compared with a measurement."}, "notes": ["By symmetry, the optical modes are 2Ag + 2B2g + 2B3g, seen in Raman spectra alone; and 3B1u + 3B2u + 3B3u, seen in infrared spectra alone.", "Only a few kinds of bond are examined in naming a mode's motion, so it may also stretch others.", "The lines are at their harmonic, transverse frequencies, and a negative one is imaginary. Stability away from Γ wasn't calculated. Intensities are areas, averaged over directions and for a mole of the formula as it's written. A relative one has the largest as 100, and is null where symmetry forbids the line. Brackets give the direction of the field that is absorbed. Only the main shares of the kinetic energy are given.", "The values leave out spin–orbit coupling."], "caution": "Some of these results are doubtful; see the notes after them.", "structure": {"cell": {"a": 3.903, "b": 4.079, "c": 13.294}, "sites": [["Ba", "4i", 0, 0, 0.3548], ["Pt", "2a", 0, 0, 0], ["O", "2d", 0.5, 0, 0.5], ["O", "4i", 0, 0, 0.1554]], "relaxed_in": "r²SCAN", "starting_structure": "a calculated one, made by putting other elements into a structure from the Materials Project or the Crystallography Open Database and relaxing it with the learned potential PET-OMat"}, "values": {"infrared_active_lines": 9, "strongest_line_cm-1": null, "as_calculated_for_the_unstable_structure": {"strongest_line_cm-1": 534, "its_intensity_km_per_mol": 1688, "total_intensity_km_per_mol": 4454, "highest_polar_longitudinal_frequency_cm-1": 663, "lines": [{"frequency_cm-1": -144, "symmetry": "B3u (∥ a)", "relative_intensity": 0, "raman_active": false, "kinetic_energy": "O 68%, Pt 25%"}, {"frequency_cm-1": 72, "symmetry": "B1u (∥ c)", "relative_intensity": 0, "raman_active": false, "kinetic_energy": "O 59%, Pt 30%"}, {"frequency_cm-1": 86, "symmetry": "B3g", "relative_intensity": null, "raman_active": true, "kinetic_energy": "Ba 99%"}, {"frequency_cm-1": 92, "symmetry": "B2g", "relative_intensity": null, "raman_active": true, "kinetic_energy": "Ba 97%"}, {"frequency_cm-1": 100, "symmetry": "B2u (∥ b)", "relative_intensity": 10, "raman_active": false, "kinetic_energy": "Pt 48%, Ba 46%"}, {"frequency_cm-1": 140, "symmetry": "B3u (∥ a)", "relative_intensity": 14, "raman_active": false, "kinetic_energy": "Ba 39%, Pt 31%, O 31%"}, {"frequency_cm-1": 145, "symmetry": "B1u (∥ c)", "relative_intensity": 20, "raman_active": false, "kinetic_energy": "O 42%, Ba 37%, Pt 22%"}, {"frequency_cm-1": 155, "symmetry": "Ag", "relative_intensity": null, "raman_active": true, "kinetic_energy": "Ba 100%"}, {"frequency_cm-1": 174, "symmetry": "B2g", "relative_intensity": null, "raman_active": true, "kinetic_energy": "O 97%"}, {"frequency_cm-1": 242, "symmetry": "B3g", "relative_intensity": null, "raman_active": true, "kinetic_energy": "O 99%"}, {"frequency_cm-1": 251, "symmetry": "B3u (∥ a)", "relative_intensity": 21, "raman_active": false, "kinetic_energy": "O 92%"}, {"frequency_cm-1": 306, "symmetry": "B2u (∥ b)", "relative_intensity": 17, "raman_active": false, "kinetic_energy": "O 93%"}, {"frequency_cm-1": 434, "symmetry": "B1u (∥ c)", "relative_intensity": 81, "raman_active": false, "kinetic_energy": "O 89%", "motion": "stretches Pt–O"}, {"frequency_cm-1": 532, "symmetry": "Ag", "relative_intensity": null, "raman_active": true, "kinetic_energy": "O 100%", "motion": "stretches Pt–O"}, {"frequency_cm-1": 534, "symmetry": "B2u (∥ b)", "relative_intensity": 100, "raman_active": false, "kinetic_energy": "O 91%", "motion": "stretches Pt–O"}]}}, "ground_state": {"method": "r²SCAN", "program": "dft", "energy_above_hull_meV_per_atom": 0, "magnetic_order": "none"}, "notes_on_the_results": {"notes": ["The second strongest line, at 434 cm⁻¹, is 81% as strong as the strongest, so a small error could make them change places. No line or strength counts as a value, since the structure is unstable.", "The Born charges, as means over directions and each element's atoms, are 2.92 for Ba, 1.39 for Pt and −2.41 for O. A line's dipole needn't follow from the mean Born charges, since their principal values run from −1.42 to 3.36 for Pt and from −5.09 to −1.24 for O.", "An imaginary frequency means that in r²SCAN the crystal would distort along that vibration. Moving the atoms along the vibration at 144i cm⁻¹ would lower the space group to Imm2.", "The remaining notes are on the crystal's structure and ground state.", "In r²SCAN, a gap as narrow as this crystal's is often half the real one, or less."]}, "run_times": {"this_property": ["r²SCAN DFPT Γ-point phonons, permittivity and Born charges with their ground state (6 atoms, 240 k-points, further k-points of its own for the field's response): 22 s on 16 vCPUs (AMD EPYC)."]}}